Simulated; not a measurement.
{"formula": "TbAu2In", "space_group": "Fm-3m", "property": "vacancy", "of": {"defect": "Tb vacancy", "charge": 0}, "method": {"name": "r²SCAN supercell, relaxed in a fixed cell", "program": "our DFT code", "known_error": "In 25 pure metals the vacancy's energy was 0.3 eV from the measured one on average and up to 1.1 eV off; no alloy or metallic compound was checked, and of magnetic compounds only two oxides, whose O vacancies were 0.3 and 0.9 eV too high."}, "notes": ["It is in a supercell of 48 atoms that repeats every 9.8 Å.", "Its cell was run without spin, so no moment was looked for.", "The 4f electrons of Tb are held in the core, so their moments are left out, and their number can't change beside a vacancy.", "In the compound the chemical potential of Tb is at most its element's, and wherever it is lower, the vacancy costs less by as much.", "The values leave out spin–orbit coupling.", "The remaining notes are on the crystal's structure and ground state.", "Tb is calculated as trivalent, with its 4f electrons held in the core, so their moment and levels are left out. Its PAW file is pslibrary's, regenerated with an added f projector that was set by agreement with VASP.", "The ground state's values with spin–orbit coupling are our DFT code's without it, plus the changes that VASP finds in r²SCAN, since our DFT code can't add it with our PAW files that hold 4f electrons in the core."], "caution": "Some of these results are doubtful; see the notes after them.", "values": {"formation_energy_with_its_atom_put_in_its_element_eV": 3.03, "the_same_with_no_atom_moved_eV": 3.77, "element_as": "hcp Tb (space group P6_3/mmc; taken without spin, though weak 5d moments would lower that metal by about 20 meV per atom in r²SCAN with 4f frozen)", "change_of_net_moment_without_4f_moments_muB": null}, "structure": {"cell": {"a": 6.953}, "sites": [["Tb", "4a", 0, 0, 0], ["Au", "8c", 0.25, 0.25, 0.25], ["In", "4b", 0.5, 0.5, 0.5]], "relaxed_in": "r²SCAN", "starting_structure": "a measured one from the Crystallography Open Database"}, "ground_state": {"method": "r²SCAN", "program": "our DFT code", "energy_above_hull_meV_per_atom": 0, "magnetic_order_without_4f_moments": "none"}, "notes_on_the_results": {"notes": ["The energy with no atom moved is rough, since it adds the gain by relaxing as found on the relaxation's coarser k-points.", "Relaxing moves the nearest atoms: 8 Au by 0.44 Å inwards on average; 6 In by 0.09 Å outwards on average. The distances that shorten by 0.4 Å or more, to under 3.6 Å, are 12 Au–Au from 3.48 to 2.97 Å.", "The final run's finer k-points raised the vacancy's energy by 0.13 eV, which is included. One Au lies 7.6 Å away, about as far as the supercell reaches, yet its bond to one Tb, which is 4.9 Å from the defect, goes from 3.01 to 3.11 Å. So the distortion may be that of the defect and its copies together, and a lone one's may differ. A learned potential (PET-OMat) gave DFT its first guess, and found no other low minimum by pushing the atoms around this vacancy. From the undistorted crystal, DFT reached the same energy."]}, "run_times": {"this_property": ["The learned potential PET-OMat, relaxations of a supercell with a vacancy (47 atoms, 1 defect position): 27 s on 16 vCPUs (AMD EPYC).", "Our DFT code, r²SCAN relaxation in a fixed cell, 2 runs (18 k-points, 4 steps): 73 s (47 atoms) and 88 s (48 atoms) on 4 vCPUs.", "Our DFT code, r²SCAN relaxation in a fixed cell (47 atoms, 18 k-points, 7 steps): 31 s on 16 vCPUs (AMD EPYC).", "Our DFT code, r²SCAN single point, 3 runs: from 5 s (4 atoms, 6×6×6 k-mesh) to 64 s (47 atoms, 18 k-points) on 4 vCPUs, summing to 75 s.", "Our DFT code, r²SCAN single point (47 atoms, 144 k-points): 84 s on 16 vCPUs (AMD EPYC).", "Together these used 54 vCPU-minutes.", "Its runs, timed or not, include those on the perfect crystal, but not any shared ones behind its element's energy."]}}